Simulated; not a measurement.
{"formula": "Rb2CdP2O7", "space_group": "P2_1/c", "property": "infrared spectrum", "method": {"name": "r²SCAN, from the harmonic vibrations at Γ and the Born charges", "program": "dft", "known_error": "In our tests of r²SCAN on 200 measured infrared and Raman lines of 41 crystals, half of the frequencies were within 1.6% and nine in ten within 7%, soft ones worst, but no intensity was compared with a measurement."}, "notes": ["By symmetry, the optical modes are 36Ag + 36Bg, seen in Raman spectra alone; and 35Au + 34Bu, seen in infrared spectra alone.", "Only a few kinds of bond are examined in naming a mode's motion, so it may also stretch others.", "The lines are at their harmonic, transverse frequencies. Stability away from Γ wasn't calculated. Intensities are areas, averaged over directions and for a mole of the formula as it's written. A relative one has the largest as 100, and is null where symmetry forbids the line. Brackets give the direction of the field that is absorbed. Only the main shares of the kinetic energy are given.", "The remaining notes are on the crystal's structure and ground state.", "The gap in r²SCAN is typically 20 to 30% too narrow, by our tests."], "values": {"infrared_active_lines": 69, "strongest_line_cm-1": 1087, "its_intensity_km_per_mol": 1602, "total_intensity_km_per_mol": 5948, "highest_polar_longitudinal_frequency_cm-1": 1212, "lines": [{"frequency_cm-1": 32, "symmetry": "Ag", "relative_intensity": null, "raman_active": true, "kinetic_energy": "Cd 36%, O 26%, Rb 25%"}, {"frequency_cm-1": 37, "symmetry": "Bg", "relative_intensity": null, "raman_active": true, "kinetic_energy": "Cd 32%, Rb 30%, O 25%"}, {"frequency_cm-1": 37, "symmetry": "Ag", "relative_intensity": null, "raman_active": true, "kinetic_energy": "Rb 33%, Cd 30%, O 24%"}, {"frequency_cm-1": 40, "symmetry": "Bu (⊥ b)", "relative_intensity": 0, "raman_active": false, "kinetic_energy": "Rb 56%, O 25%"}, {"frequency_cm-1": 46, "symmetry": "Au (∥ b)", "relative_intensity": 0, "raman_active": false, "kinetic_energy": "Rb 79%"}, {"frequency_cm-1": 47, "symmetry": "Ag", "relative_intensity": null, "raman_active": true, "kinetic_energy": "Rb 31%, O 29%, Cd 27%"}, {"frequency_cm-1": 52, "symmetry": "Bg", "relative_intensity": null, "raman_active": true, "kinetic_energy": "O 46%, Rb 24%, Cd 18%"}, {"frequency_cm-1": 55, "symmetry": "Au (∥ b)", "relative_intensity": 0, "raman_active": false, "kinetic_energy": "Cd 32%, O 32%, Rb 28%"}, {"frequency_cm-1": 55, "symmetry": "Bu (⊥ b)", "relative_intensity": 0, "raman_active": false, "kinetic_energy": "Rb 67%, O 29%"}, {"frequency_cm-1": 57, "symmetry": "Ag", "relative_intensity": null, "raman_active": true, "kinetic_energy": "Rb 80%"}, {"frequency_cm-1": 59, "symmetry": "Au (∥ b)", "relative_intensity": 0, "raman_active": false, "kinetic_energy": "Rb 71%, O 16%"}, {"frequency_cm-1": 61, "symmetry": "Au (∥ b)", "relative_intensity": 0, "raman_active": false, "kinetic_energy": "Cd 35%, Rb 31%, O 23%"}, {"frequency_cm-1": 66, "symmetry": "Bg", "relative_intensity": null, "raman_active": true, "kinetic_energy": "Rb 38%, O 29%, Cd 24%"}, {"frequency_cm-1": 68, "symmetry": "Bg", "relative_intensity": null, "raman_active": true, "kinetic_energy": "Rb 71%"}, {"frequency_cm-1": 69, "symmetry": "Au (∥ b)", "relative_intensity": 0, "raman_active": false, "kinetic_energy": "Rb 84%"}, {"frequency_cm-1": 71, "symmetry": "Bu (⊥ b)", "relative_intensity": 0, "raman_active": false, "kinetic_energy": "Rb 82%"}, {"frequency_cm-1": 71, "symmetry": "Ag", "relative_intensity": null, "raman_active": true, "kinetic_energy": "Rb 81%"}, {"frequency_cm-1": 72, "symmetry": "Bg", "relative_intensity": null, "raman_active": true, "kinetic_energy": "Rb 57%, Cd 24%, O 16%"}, {"frequency_cm-1": 74, "symmetry": "Bu (⊥ b)", "relative_intensity": 0, "raman_active": false, "kinetic_energy": "Rb 50%, O 23%, Cd 23%"}, {"frequency_cm-1": 74, "symmetry": "Ag", "relative_intensity": null, "raman_active": true, "kinetic_energy": "Rb 86%"}, {"frequency_cm-1": 75, "symmetry": "Bg", "relative_intensity": null, "raman_active": true, "kinetic_energy": "Rb 78%"}, {"frequency_cm-1": 77, "symmetry": "Bg", "relative_intensity": null, "raman_active": true, "kinetic_energy": "Rb 70%"}, {"frequency_cm-1": 78, "symmetry": "Bu (⊥ b)", "relative_intensity": 1, "raman_active": false, "kinetic_energy": "Rb 55%, O 41%"}, {"frequency_cm-1": 79, "symmetry": "Bg", "relative_intensity": null, "raman_active": true, "kinetic_energy": "Rb 88%"}, {"frequency_cm-1": 81, "symmetry": "Ag", "relative_intensity": null, "raman_active": true, "kinetic_energy": "Rb 71%"}, {"frequency_cm-1": 82, "symmetry": "Au (∥ b)", "relative_intensity": 0, "raman_active": false, "kinetic_energy": "Rb 55%, O 22%, Cd 16%"}, {"frequency_cm-1": 83, "symmetry": "Bu (⊥ b)", "relative_intensity": 1, "raman_active": false, "kinetic_energy": "Rb 63%, Cd 25%"}, {"frequency_cm-1": 86, "symmetry": "Au (∥ b)", "relative_intensity": 0, "raman_active": false, "kinetic_energy": "Rb 41%, Cd 33%, O 21%"}, {"frequency_cm-1": 93, "symmetry": "Ag", "relative_intensity": null, "raman_active": true, "kinetic_energy": "O 40%, Rb 39%, Cd 16%"}, {"frequency_cm-1": 97, "symmetry": "Bg", "relative_intensity": null, "raman_active": true, "kinetic_energy": "Rb 60%, O 36%"}, {"frequency_cm-1": 99, "symmetry": "Ag", "relative_intensity": null, "raman_active": true, "kinetic_energy": "Rb 42%, O 34%, Cd 19%"}, {"frequency_cm-1": 103, "symmetry": "Au (∥ b)", "relative_intensity": 0, "raman_active": false, "kinetic_energy": "O 51%, Rb 40%"}, {"frequency_cm-1": 106, "symmetry": "Bu (⊥ b)", "relative_intensity": 3, "raman_active": false, "kinetic_energy": "Rb 50%, O 28%, Cd 18%"}, {"frequency_cm-1": 107, "symmetry": "Au (∥ b)", "relative_intensity": 1, "raman_active": false, "kinetic_energy": "Rb 56%, O 26%"}, {"frequency_cm-1": 109, "symmetry": "Ag", "relative_intensity": null, "raman_active": true, "kinetic_energy": "Rb 56%, Cd 24%, O 17%"}, {"frequency_cm-1": 111, "symmetry": "Bg", "relative_intensity": null, "raman_active": true, "kinetic_energy": "Rb 37%, O 37%"}, {"frequency_cm-1": 114, "symmetry": "Ag", "relative_intensity": null, "raman_active": true, "kinetic_energy": "O 60%, P 20%"}, {"frequency_cm-1": 116, "symmetry": "Bu (⊥ b)", "relative_intensity": 0, "raman_active": false, "kinetic_energy": "Rb 58%, O 22%"}, {"frequency_cm-1": 119, "symmetry": "Au (∥ b)", "relative_intensity": 3, "raman_active": false, "kinetic_energy": "O 38%, Rb 38%"}, {"frequency_cm-1": 125, "symmetry": "Au (∥ b)", "relative_intensity": 0, "raman_active": false, "kinetic_energy": "O 67%"}, {"frequency_cm-1": 125, "symmetry": "Bu (⊥ b)", "relative_intensity": 2, "raman_active": false, "kinetic_energy": "O 78%"}, {"frequency_cm-1": 127, "symmetry": "Ag", "relative_intensity": null, "raman_active": true, "kinetic_energy": "O 66%, Rb 20%"}, {"frequency_cm-1": 128, "symmetry": "Bg", "relative_intensity": null, "raman_active": true, "kinetic_energy": "O 60%, Rb 20%"}, {"frequency_cm-1": 130, "symmetry": "Bu (⊥ b)", "relative_intensity": 0, "raman_active": false, "kinetic_energy": "O 53%, Cd 23%, P 17%"}, {"frequency_cm-1": 135, "symmetry": "Bg", "relative_intensity": null, "raman_active": true, "kinetic_energy": "O 73%"}, {"frequency_cm-1": 136, "symmetry": "Ag", "relative_intensity": null, "raman_active": true, "kinetic_energy": "O 62%, Cd 16%"}, {"frequency_cm-1": 137, "symmetry": "Bu (⊥ b)", "relative_intensity": 4, "raman_active": false, "kinetic_energy": "O 52%, Cd 24%"}, {"frequency_cm-1": 138, "symmetry": "Au (∥ b)", "relative_intensity": 0, "raman_active": false, "kinetic_energy": "O 65%, Cd 15%"}, {"frequency_cm-1": 140, "symmetry": "Bg", "relative_intensity": null, "raman_active": true, "kinetic_energy": "O 54%, Cd 18%, P 16%", "motion": "turns P₂O₇ groups"}, {"frequency_cm-1": 149, "symmetry": "Ag", "relative_intensity": null, "raman_active": true, "kinetic_energy": "O 70%, P 18%", "motion": "turns P₂O₇ groups"}, {"frequency_cm-1": 150, "symmetry": "Au (∥ b)", "relative_intensity": 0, "raman_active": false, "kinetic_energy": "O 69%, P 20%", "motion": "turns P₂O₇ groups"}, {"frequency_cm-1": 156, "symmetry": "Bu (⊥ b)", "relative_intensity": 0, "raman_active": false, "kinetic_energy": "O 66%, P 23%"}, {"frequency_cm-1": 156, "symmetry": "Bg", "relative_intensity": null, "raman_active": true, "kinetic_energy": "O 56%, P 26%"}, {"frequency_cm-1": 167, "symmetry": "Ag", "relative_intensity": null, "raman_active": true, "kinetic_energy": "O 51%, Cd 27%, P 19%"}, {"frequency_cm-1": 169, "symmetry": "Au (∥ b)", "relative_intensity": 4, "raman_active": false, "kinetic_energy": "O 48%, Cd 28%, P 21%"}, {"frequency_cm-1": 175, "symmetry": "Bu (⊥ b)", "relative_intensity": 2, "raman_active": false, "kinetic_energy": "Cd 45%, O 38%, P 16%"}, {"frequency_cm-1": 177, "symmetry": "Bg", "relative_intensity": null, "raman_active": true, "kinetic_energy": "O 42%, Cd 37%, P 20%"}, {"frequency_cm-1": 201, "symmetry": "Bu (⊥ b)", "relative_intensity": 6, "raman_active": false, "kinetic_energy": "O 64%, Cd 24%"}, {"frequency_cm-1": 203, "symmetry": "Bg", "relative_intensity": null, "raman_active": true, "kinetic_energy": "O 64%, Cd 25%"}, {"frequency_cm-1": 210, "symmetry": "Au (∥ b)", "relative_intensity": 0, "raman_active": false, "kinetic_energy": "O 70%, Cd 18%"}, {"frequency_cm-1": 211, "symmetry": "Ag", "relative_intensity": null, "raman_active": true, "kinetic_energy": "O 70%, Cd 18%"}, {"frequency_cm-1": 227, "symmetry": "Bu (⊥ b)", "relative_intensity": 6, "raman_active": false, "kinetic_energy": "O 71%, Cd 21%"}, {"frequency_cm-1": 232, "symmetry": "Bg", "relative_intensity": null, "raman_active": true, "kinetic_energy": "O 67%, Cd 21%"}, {"frequency_cm-1": 234, "symmetry": "Ag", "relative_intensity": null, "raman_active": true, "kinetic_energy": "O 72%, Cd 18%"}, {"frequency_cm-1": 234, "symmetry": "Au (∥ b)", "relative_intensity": 0, "raman_active": false, "kinetic_energy": "O 74%, Cd 17%", "motion": "bends P₂O₇ groups"}, {"frequency_cm-1": 263, "symmetry": "Au (∥ b)", "relative_intensity": 4, "raman_active": false, "kinetic_energy": "O 80%", "motion": "bends P₂O₇ groups"}, {"frequency_cm-1": 265, "symmetry": "Ag", "relative_intensity": null, "raman_active": true, "kinetic_energy": "O 82%", "motion": "bends P₂O₇ groups"}, {"frequency_cm-1": 275, "symmetry": "Bg", "relative_intensity": null, "raman_active": true, "kinetic_energy": "O 86%", "motion": "bends P₂O₇ groups"}, {"frequency_cm-1": 275, "symmetry": "Bu (⊥ b)", "relative_intensity": 0, "raman_active": false, "kinetic_energy": "O 86%", "motion": "bends P₂O₇ groups"}, {"frequency_cm-1": 318, "symmetry": "Ag", "relative_intensity": null, "raman_active": true, "kinetic_energy": "O 91%", "motion": "bends P₂O₇ groups"}, {"frequency_cm-1": 318, "symmetry": "Au (∥ b)", "relative_intensity": 0, "raman_active": false, "kinetic_energy": "O 91%", "motion": "bends P₂O₇ groups"}, {"frequency_cm-1": 319, "symmetry": "Bg", "relative_intensity": null, "raman_active": true, "kinetic_energy": "O 91%", "motion": "bends P₂O₇ groups"}, {"frequency_cm-1": 320, "symmetry": "Bu (⊥ b)", "relative_intensity": 0, "raman_active": false, "kinetic_energy": "O 91%", "motion": "bends P₂O₇ groups"}, {"frequency_cm-1": 338, "symmetry": "Bg", "relative_intensity": null, "raman_active": true, "kinetic_energy": "O 84%", "motion": "bends P₂O₇ groups"}, {"frequency_cm-1": 340, "symmetry": "Au (∥ b)", "relative_intensity": 2, "raman_active": false, "kinetic_energy": "O 88%", "motion": "bends P₂O₇ groups"}, {"frequency_cm-1": 341, "symmetry": "Ag", "relative_intensity": null, "raman_active": true, "kinetic_energy": "O 86%", "motion": "bends P₂O₇ groups"}, {"frequency_cm-1": 343, "symmetry": "Bu (⊥ b)", "relative_intensity": 0, "raman_active": false, "kinetic_energy": "O 91%", "motion": "bends P₂O₇ groups"}, {"frequency_cm-1": 344, "symmetry": "Ag", "relative_intensity": null, "raman_active": true, "kinetic_energy": "O 82%, P 18%", "motion": "bends P₂O₇ groups"}, {"frequency_cm-1": 345, "symmetry": "Au (∥ b)", "relative_intensity": 0, "raman_active": false, "kinetic_energy": "O 79%, P 20%", "motion": "bends P₂O₇ groups"}, {"frequency_cm-1": 345, "symmetry": "Bg", "relative_intensity": null, "raman_active": true, "kinetic_energy": "O 89%", "motion": "bends P₂O₇ groups"}, {"frequency_cm-1": 347, "symmetry": "Bu (⊥ b)", "relative_intensity": 0, "raman_active": false, "kinetic_energy": "O 80%, P 19%", "motion": "bends P₂O₇ groups"}, {"frequency_cm-1": 432, "symmetry": "Bu (⊥ b)", "relative_intensity": 0, "raman_active": false, "kinetic_energy": "O 94%", "motion": "bends P₂O₇ groups"}, {"frequency_cm-1": 433, "symmetry": "Bg", "relative_intensity": null, "raman_active": true, "kinetic_energy": "O 95%", "motion": "bends P₂O₇ groups"}, {"frequency_cm-1": 433, "symmetry": "Ag", "relative_intensity": null, "raman_active": true, "kinetic_energy": "O 94%", "motion": "bends P₂O₇ groups"}, {"frequency_cm-1": 434, "symmetry": "Au (∥ b)", "relative_intensity": 0, "raman_active": false, "kinetic_energy": "O 95%", "motion": "bends P₂O₇ groups"}, {"frequency_cm-1": 475, "symmetry": "Ag", "relative_intensity": null, "raman_active": true, "kinetic_energy": "O 89%", "motion": "bends P₂O₇ groups"}, {"frequency_cm-1": 475, "symmetry": "Au (∥ b)", "relative_intensity": 2, "raman_active": false, "kinetic_energy": "O 89%", "motion": "bends P₂O₇ groups"}, {"frequency_cm-1": 480, "symmetry": "Bu (⊥ b)", "relative_intensity": 0, "raman_active": false, "kinetic_energy": "O 89%", "motion": "bends P₂O₇ groups"}, {"frequency_cm-1": 481, "symmetry": "Bg", "relative_intensity": null, "raman_active": true, "kinetic_energy": "O 90%", "motion": "bends P₂O₇ groups"}, {"frequency_cm-1": 502, "symmetry": "Ag", "relative_intensity": null, "raman_active": true, "kinetic_energy": "O 76%, P 23%", "motion": "bends P₂O₇ groups"}, {"frequency_cm-1": 503, "symmetry": "Bu (⊥ b)", "relative_intensity": 2, "raman_active": false, "kinetic_energy": "O 77%, P 23%", "motion": "bends P₂O₇ groups"}, {"frequency_cm-1": 504, "symmetry": "Bg", "relative_intensity": null, "raman_active": true, "kinetic_energy": "O 76%, P 24%", "motion": "bends P₂O₇ groups"}, {"frequency_cm-1": 504, "symmetry": "Au (∥ b)", "relative_intensity": 0, "raman_active": false, "kinetic_energy": "O 76%, P 24%", "motion": "bends P₂O₇ groups"}, {"frequency_cm-1": 513, "symmetry": "Bu (⊥ b)", "relative_intensity": 0, "raman_active": false, "kinetic_energy": "O 75%, P 24%", "motion": "bends P₂O₇ groups"}, {"frequency_cm-1": 514, "symmetry": "Bg", "relative_intensity": null, "raman_active": true, "kinetic_energy": "O 75%, P 24%", "motion": "bends P₂O₇ groups"}, {"frequency_cm-1": 515, "symmetry": "Au (∥ b)", "relative_intensity": 0, "raman_active": false, "kinetic_energy": "O 75%, P 24%", "motion": "bends P₂O₇ groups"}, {"frequency_cm-1": 517, "symmetry": "Ag", "relative_intensity": null, "raman_active": true, "kinetic_energy": "O 77%, P 22%", "motion": "bends P₂O₇ groups"}, {"frequency_cm-1": 545, "symmetry": "Bu (⊥ b)", "relative_intensity": 27, "raman_active": false, "kinetic_energy": "O 62%, P 37%", "motion": "bends P₂O₇ groups"}, {"frequency_cm-1": 546, "symmetry": "Ag", "relative_intensity": null, "raman_active": true, "kinetic_energy": "O 61%, P 38%", "motion": "bends P₂O₇ groups"}, {"frequency_cm-1": 551, "symmetry": "Bg", "relative_intensity": null, "raman_active": true, "kinetic_energy": "O 77%, P 23%", "motion": "bends P₂O₇ groups"}, {"frequency_cm-1": 551, "symmetry": "Au (∥ b)", "relative_intensity": 0, "raman_active": false, "kinetic_energy": "O 77%, P 23%", "motion": "bends P₂O₇ groups"}, {"frequency_cm-1": 552, "symmetry": "Ag", "relative_intensity": null, "raman_active": true, "kinetic_energy": "O 75%, P 25%", "motion": "bends P₂O₇ groups"}, {"frequency_cm-1": 552, "symmetry": "Bu (⊥ b)", "relative_intensity": 14, "raman_active": false, "kinetic_energy": "O 73%, P 26%", "motion": "bends P₂O₇ groups"}, {"frequency_cm-1": 567, "symmetry": "Au (∥ b)", "relative_intensity": 0, "raman_active": false, "kinetic_energy": "O 65%, P 34%", "motion": "bends P₂O₇ groups"}, {"frequency_cm-1": 585, "symmetry": "Bg", "relative_intensity": null, "raman_active": true, "kinetic_energy": "O 70%, P 29%", "motion": "bends P₂O₇ groups"}, {"frequency_cm-1": 606, "symmetry": "Au (∥ b)", "relative_intensity": 1, "raman_active": false, "kinetic_energy": "O 82%, P 18%", "motion": "bends P₂O₇ groups"}, {"frequency_cm-1": 607, "symmetry": "Ag", "relative_intensity": null, "raman_active": true, "kinetic_energy": "O 82%, P 18%", "motion": "bends P₂O₇ groups"}, {"frequency_cm-1": 609, "symmetry": "Bu (⊥ b)", "relative_intensity": 0, "raman_active": false, "kinetic_energy": "O 82%, P 18%", "motion": "bends P₂O₇ groups"}, {"frequency_cm-1": 610, "symmetry": "Bg", "relative_intensity": null, "raman_active": true, "kinetic_energy": "O 81%, P 19%", "motion": "bends P₂O₇ groups"}, {"frequency_cm-1": 722, "symmetry": "Au (∥ b)", "relative_intensity": 9, "raman_active": false, "kinetic_energy": "O 52%, P 48%", "motion": "stretches P–O symmetrically"}, {"frequency_cm-1": 723, "symmetry": "Ag", "relative_intensity": null, "raman_active": true, "kinetic_energy": "O 52%, P 48%", "motion": "stretches P–O symmetrically"}, {"frequency_cm-1": 724, "symmetry": "Bg", "relative_intensity": null, "raman_active": true, "kinetic_energy": "O 56%, P 44%", "motion": "stretches P–O symmetrically"}, {"frequency_cm-1": 727, "symmetry": "Bu (⊥ b)", "relative_intensity": 0, "raman_active": false, "kinetic_energy": "O 55%, P 45%", "motion": "stretches P–O symmetrically"}, {"frequency_cm-1": 861, "symmetry": "Ag", "relative_intensity": null, "raman_active": true, "kinetic_energy": "O 82%, P 18%", "motion": "stretches P–O antisymmetrically"}, {"frequency_cm-1": 864, "symmetry": "Bu (⊥ b)", "relative_intensity": 46, "raman_active": false, "kinetic_energy": "O 81%, P 19%", "motion": "stretches P–O antisymmetrically"}, {"frequency_cm-1": 872, "symmetry": "Au (∥ b)", "relative_intensity": 3, "raman_active": false, "kinetic_energy": "O 80%, P 20%", "motion": "stretches P–O antisymmetrically"}, {"frequency_cm-1": 906, "symmetry": "Bg", "relative_intensity": null, "raman_active": true, "kinetic_energy": "O 78%, P 22%", "motion": "stretches P–O antisymmetrically"}, {"frequency_cm-1": 978, "symmetry": "Ag", "relative_intensity": null, "raman_active": true, "kinetic_energy": "O 98%", "motion": "stretches P–O"}, {"frequency_cm-1": 979, "symmetry": "Au (∥ b)", "relative_intensity": 2, "raman_active": false, "kinetic_energy": "O 98%", "motion": "stretches P–O"}, {"frequency_cm-1": 980, "symmetry": "Bu (⊥ b)", "relative_intensity": 1, "raman_active": false, "kinetic_energy": "O 97%", "motion": "stretches P–O symmetrically"}, {"frequency_cm-1": 980, "symmetry": "Bg", "relative_intensity": null, "raman_active": true, "kinetic_energy": "O 97%", "motion": "stretches P–O symmetrically"}, {"frequency_cm-1": 1028, "symmetry": "Bu (⊥ b)", "relative_intensity": 4, "raman_active": false, "kinetic_energy": "O 81%, P 19%", "motion": "stretches P–O symmetrically"}, {"frequency_cm-1": 1031, "symmetry": "Au (∥ b)", "relative_intensity": 4, "raman_active": false, "kinetic_energy": "O 82%, P 18%", "motion": "stretches P–O symmetrically"}, {"frequency_cm-1": 1031, "symmetry": "Bg", "relative_intensity": null, "raman_active": true, "kinetic_energy": "O 80%, P 20%", "motion": "stretches P–O symmetrically"}, {"frequency_cm-1": 1031, "symmetry": "Ag", "relative_intensity": null, "raman_active": true, "kinetic_energy": "O 82%, P 18%", "motion": "stretches P–O symmetrically"}, {"frequency_cm-1": 1067, "symmetry": "Bu (⊥ b)", "relative_intensity": 8, "raman_active": false, "kinetic_energy": "O 56%, P 44%", "motion": "stretches P–O antisymmetrically"}, {"frequency_cm-1": 1067, "symmetry": "Bg", "relative_intensity": null, "raman_active": true, "kinetic_energy": "O 56%, P 44%", "motion": "stretches P–O antisymmetrically"}, {"frequency_cm-1": 1067, "symmetry": "Ag", "relative_intensity": null, "raman_active": true, "kinetic_energy": "O 56%, P 44%", "motion": "stretches P–O antisymmetrically"}, {"frequency_cm-1": 1067, "symmetry": "Au (∥ b)", "relative_intensity": 3, "raman_active": false, "kinetic_energy": "O 56%, P 44%", "motion": "stretches P–O antisymmetrically"}, {"frequency_cm-1": 1087, "symmetry": "Bg", "relative_intensity": null, "raman_active": true, "kinetic_energy": "O 56%, P 44%", "motion": "stretches P–O antisymmetrically"}, {"frequency_cm-1": 1087, "symmetry": "Bu (⊥ b)", "relative_intensity": 100, "raman_active": false, "kinetic_energy": "O 56%, P 44%", "motion": "stretches P–O antisymmetrically"}, {"frequency_cm-1": 1087, "symmetry": "Au (∥ b)", "relative_intensity": 6, "raman_active": false, "kinetic_energy": "O 56%, P 44%", "motion": "stretches P–O antisymmetrically"}, {"frequency_cm-1": 1087, "symmetry": "Ag", "relative_intensity": null, "raman_active": true, "kinetic_energy": "O 56%, P 44%", "motion": "stretches P–O antisymmetrically"}, {"frequency_cm-1": 1109, "symmetry": "Au (∥ b)", "relative_intensity": 46, "raman_active": false, "kinetic_energy": "O 56%, P 44%", "motion": "stretches P–O antisymmetrically"}, {"frequency_cm-1": 1110, "symmetry": "Ag", "relative_intensity": null, "raman_active": true, "kinetic_energy": "O 56%, P 44%", "motion": "stretches P–O antisymmetrically"}, {"frequency_cm-1": 1140, "symmetry": "Bu (⊥ b)", "relative_intensity": 20, "raman_active": false, "kinetic_energy": "O 58%, P 42%", "motion": "stretches P–O antisymmetrically"}, {"frequency_cm-1": 1146, "symmetry": "Bg", "relative_intensity": null, "raman_active": true, "kinetic_energy": "O 57%, P 43%", "motion": "stretches P–O antisymmetrically"}, {"frequency_cm-1": 1182, "symmetry": "Ag", "relative_intensity": null, "raman_active": true, "kinetic_energy": "O 56%, P 44%", "motion": "stretches P–O antisymmetrically"}, {"frequency_cm-1": 1182, "symmetry": "Au (∥ b)", "relative_intensity": 24, "raman_active": false, "kinetic_energy": "O 56%, P 44%", "motion": "stretches P–O antisymmetrically"}, {"frequency_cm-1": 1183, "symmetry": "Bu (⊥ b)", "relative_intensity": 6, "raman_active": false, "kinetic_energy": "O 55%, P 45%", "motion": "stretches P–O antisymmetrically"}, {"frequency_cm-1": 1202, "symmetry": "Bg", "relative_intensity": null, "raman_active": true, "kinetic_energy": "O 55%, P 45%", "motion": "stretches P–O antisymmetrically"}]}, "structure": {"cell": {"a": 5.391, "b": 9.946, "c": 15.614, "beta": 92.59}, "sites": [["Rb", "4e", 0.2152, 0.1553, 0.0749], ["Rb", "4e", 0.2373, 0.0204, 0.389], ["Cd", "4e", 0.2397, 0.1142, 0.8126], ["P", "4e", 0.2607, 0.7249, 0.2733], ["P", "4e", 0.2549, 0.7451, 0.5873], ["O", "4e", 0.016, 0.7037, 0.7876], ["O", "4e", 0.0893, 0.6232, 0.6001], ["O", "4e", 0.162, 0.659, 0.0189], ["O", "4e", 0.2439, 0.6646, 0.1764], ["O", "4e", 0.294, 0.6017, 0.3303], ["O", "4e", 0.4798, 0.6795, 0.782], ["O", "4e", 0.4712, 0.2082, 0.9188]], "relaxed_in": "r²SCAN", "starting_structure": "a calculated one from the Materials Project"}, "ground_state": {"method": "r²SCAN", "program": "dft", "energy_above_hull_meV_per_atom": 0, "magnetic_order": "none"}, "notes_on_the_results": {"notes": ["The Born charges, as means over directions and each element's atoms, are 1.24 for Rb, 2.26 for Cd, 3.19 for P and −1.59 for O. A line's dipole needn't follow from the mean Born charges, since their principal values run from −2.74 to −1.02 for O."]}, "run_times": {"this_property": ["r²SCAN DFPT Γ-point phonons, permittivity and Born charges with their ground state (48 atoms, 16 k-points, further k-points of its own for the field's response): 7.5 min on 16 vCPUs (Intel Xeon)."]}}